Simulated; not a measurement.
{"formula": "Ag2In2SeS3", "space_group": "C2", "property": "effective masses", "method": {"name": "r²SCAN+rVV10 without spin–orbit coupling or phonons, as the bare bands' conductivity masses, averaged over each edge's carriers at 300 K", "program": "The DFT code and BoltzTraP2 26.3.1"}, "notes": ["A carrier's mass is the harmonic mean over directions.", "The distance to the next band is the least at one k-point, among the states within 0.1 eV of the edge.", "The remaining notes are on the crystal's structure and ground state.", "r²SCAN+rVV10 puts Cu's and Ag's filled d levels too high, so such a compound's gap is typically 0.6 to 1.1 eV too narrow, and can close."], "caution": "Some of these results are doubtful; see the notes after them.", "values": {"electron_mass_mₑ": 0.13, "electron_masses_by_direction_mₑ": {"at 16° from the normal to the bc plane": 0.12, "along b": 0.13, "at 16° from c": 0.14}, "electron_density_of_states_mass_mₑ": 0.12, "effective_density_of_conduction_states_at_300_K_per_cm3": 1e+18, "conduction_bottom_at": "Γ", "distance_to_the_next_conduction_band_eV": 2.14, "hole_mass_mₑ": 0.68, "hole_masses_by_direction_mₑ": {"at 22° from the normal to the bc plane": 0.39, "along b": 1.0, "at 22° from c": 1.1}, "hole_density_of_states_mass_mₑ": 0.78, "effective_density_of_valence_states_at_300_K_per_cm3": 1.7e+19, "valence_top_at": "Γ", "distance_to_the_next_valence_band_eV": 0.1}, "structure": {"cell": {"a": 12.831, "b": 5.874, "c": 5.975, "beta": 117.36}, "sites": [["Ag", "4c", 0.1349, 0, 0.865], ["In", "4c", 0.1249, 0.4865, 0.3767], ["Se", "2a", 0, 0.746, 0], ["S", "2b", 0, 0.2497, 0.5], ["S", "4c", 0.2479, 0.2333, 0.2634]], "relaxed_in": "r²SCAN+rVV10", "starting_structure": "a calculated one from the Open Quantum Materials Database"}, "ground_state": {"method": "r²SCAN+rVV10", "program": "dft", "energy_above_hull_meV_per_atom": 7, "magnetic_order": "none"}, "notes_on_the_results": {"notes": ["The gap of these bands, 0.70 eV, is well under HSE06's with spin–orbit coupling, 1.34, so a light band's mass is probably too light."], "on_the_method": {"known_error": "These bands' gap is far from HSE06's, which our tests don't cover, and a light band's mass can then be off by a factor of two or more."}}, "run_times": {"this_property": ["r²SCAN+rVV10 single point with band energies, 5 runs (8 atoms, 128 k-points): from 14 s (bands at 72 k-points) to 30 s (bands at 320 k-points) on 16 vCPUs (AMD EPYC), summing to 95 s.", "r²SCAN+rVV10 single point with band energies (8 atoms, 128 k-points, bands at 5 k-points): 22 s on 4 vCPUs (AMD EPYC).", "BoltzTraP2, band interpolation and Boltzmann transport (8 atoms, 4 bands, 598 irreducible k-points): 23 s on 4 vCPUs (Intel Xeon).", "Together these used 28 vCPU-minutes."]}}